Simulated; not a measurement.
{"material": "amorphous Sc₀.₇Mg₀.₃O₁.₃₅ on monolayer WS₂", "family": "amorphous insulators on monolayer channels", "design": {"channel": "WS2", "host": "Sc", "guest": "Mg", "share": 0.3, "nitrogen": 0}, "what": "one periodic stack of amorphous Sc₀.₇Mg₀.₃O₁.₃₅ and monolayer WS₂, with two interfaces", "formula": "Mg16Sc38W12H8O77S24", "method": "A stack is periodic, with one perfect trigonal prismatic sheet of 12 formula units between the two faces of a film of the insulator. The film was melted and quenched alone by the learned potential PET-MAD, with every mass set to 25 u, and four hydrogens on each face, which extra anions balance (two H₂O in an oxide). Restraints kept it within 21 Å, the anions apart, and each hydrogen on an anion near its face. That potential, with D3's dispersion, laid the sheet on the film and set the stack's height. Then r²SCAN+rVV10 relaxed its atoms for up to about eight steps at Γ, and r²SCAN at one other k-point lined up the sheet and the film's middle by the potentials at their atoms. The insulator's edges are medians over 6 cells of the glass alone, which PET-MAD quenched and r²SCAN relaxed. They are from PBE0 with 1/ε∞ of exact exchange, in one snapshot of PET-MAD's zero-point and 300 K vibrations. The sheet is cut from the 2H crystal, as r²SCAN+rVV10 relaxes that. Its edges are the free sheet's in HSE06, each moved as spin–orbit coupling moves r²SCAN's. The code is our DFT code, but for the crystal, the spin–orbit shifts and the glass's ε∞, which are VASP's.", "check_against_measurements": {"summary": "This method failed its check, against 20 barriers for holes by photoemission on MoS₂ and WS₂ of one or more layers. A change of insulator was 1.31 eV off (root mean square), where 0.5 was allowed and predicting no change gives 1.28. The values were 1.0 eV off, and the worst, one each of TiO₂ and ZnO, 2.5 eV. Three changes of channel on silica were 0.95 eV off, against 0.57. Six conduction edges by internal photoemission were from 0.4 eV too low to 1.4 eV too high. These figures are from before hydrogen was tethered to the anions in the melt. The channel's gap, which the barrier for electrons subtracts, is unchecked, as are the density, the permittivity and the bonds.", "properties": {}}, "caveats": ["The barriers rest on the dipoles of the film's faces, which the potential and the assumed amount of hydrogen set, and the standard errors leave that out. The potential feels no long-range field, and nothing keeps a film unpolarised. So a stack's barriers are for the film's middle, between faces whose own can differ by 2 eV. An insulator that is grown on a sheet may meet it quite differently, and its screening of the sheet's gap isn't included.", "A stack has a gap if r²SCAN gives it over 0.3 eV at its one k-point. The others are averaged in, and the mean is unsound if they are the majority.", "By our own rule, a cell is partly crystallised if its cations' strongest Bragg peak is over half a perfect crystal's. Glassy ones have 0.15 to 0.4 of it, and some lie between.", "The hybrid's gaps of these glasses can miss those of real films by about 2 eV either way. Silica's is 9.9 eV against a measured 8.9 (Afanas'ev and Stesmans, 2000).", "The quick quench leaves defects in some films, such as molecules of water, or silicon with under four anions."], "this_stack": {"electron_barrier_ev": 2.397, "hole_barrier_ev": 1.357, "r2scan_gap_at_one_k_point_ev": 2.285}, "mean_of_all_stacks": {"electron_barrier_ev": 2.591, "hole_barrier_ev": 1.164, "percent_with_a_gap": 100.0}, "partly_crystallised": false, "strongest_bragg_peak_of_the_cations": 0.197, "closest_pair_across_without_hydrogen": {"atoms": "S–O", "angstrom": 2.88}, "hydrogens_on_no_anion": 0, "oxygens_with_two_or_more_hydrogens": 0, "quench_ps": 15.0, "structure_from_learned_potential": {"lattice_angstrom": [[10.97, 0.0, 0.0], [-5.485, 9.5, 0.0], [0.0, 0.0, 24.842]], "sites_fractional": [["W", 0.1536, 0.6592, 0.0522], ["S", 0.8192, 0.3231, 0.9906], ["S", 0.8217, 0.3239, 0.1166], ["W", 0.3207, 0.99, 0.054], ["S", 0.985, 0.6567, 0.9903], ["S", 0.9873, 0.6569, 0.1161], ["W", 0.1531, 0.1567, 0.0544], ["S", 0.8181, 0.8214, 0.9911], ["S", 0.8207, 0.8239, 0.117], ["W", 0.3203, 0.4888, 0.0543], ["S", 0.9872, 0.1558, 0.9908], ["S", 0.9858, 0.1569, 0.1164], ["W", 0.487, 0.8233, 0.0546], ["S", 0.1548, 0.4898, 0.9901], ["S", 0.153, 0.494, 0.1132], ["W", 0.4856, 0.322, 0.0551], ["S", 0.1537, 0.9905, 0.9916], ["S", 0.1532, 0.9895, 0.1167], ["W", 0.6532, 0.6559, 0.055], ["S", 0.3201, 0.3223, 0.9916], ["S", 0.3182, 0.3229, 0.1181], ["W", 0.8197, 0.9894, 0.0538], ["S", 0.4859, 0.6546, 0.9929], ["S", 0.486, 0.6565, 0.1177], ["W", 0.6533, 0.1564, 0.0539], ["S", 0.3231, 0.8248, 0.9909], ["S", 0.3191, 0.8229, 0.1166], ["W", 0.8197, 0.4897, 0.0539], ["S", 0.4864, 0.1567, 0.9912], ["S", 0.4868, 0.1555, 0.1173], ["W", 0.9861, 0.8228, 0.0537], ["S", 0.6505, 0.4883, 0.9924], ["S", 0.6543, 0.4899, 0.1176], ["W", 0.9859, 0.3224, 0.0529], ["S", 0.6528, 0.9889, 0.9912], ["S", 0.654, 0.9904, 0.117], ["O", 0.7146, 0.5621, 0.5734], ["O", 0.3555, 0.6813, 0.6882], ["Sc", 0.2361, 0.3212, 0.2618], ["Sc", 0.4034, 0.5494, 0.7298], ["O", 0.5172, 0.2789, 0.6386], ["Sc", 0.2546, 0.8254, 0.3666], ["Mg", 0.9749, 0.6178, 0.4623], ["O", 0.0169, 0.9824, 0.4932], ["O", 0.4446, 0.48, 0.8683], ["Mg", 0.1084, 0.8318, 0.614], ["Sc", 0.1484, 0.7711, 0.811], ["O", 0.3267, 0.9198, 0.7735], ["O", 0.8039, 0.1022, 0.3203], ["O", 0.0511, 0.143, 0.2757], ["O", 0.3838, 0.5938, 0.3841], ["Mg", 0.2568, 0.4974, 0.538], ["O", 0.3577, 0.8444, 0.4362], ["Sc", 0.895, 0.4685, 0.701], ["O", 0.7938, 0.635, 0.4626], ["O", 0.2215, 0.2132, 0.3956], ["Sc", 0.361, 0.5967, 0.8481], ["Sc", 0.3622, 0.3006, 0.8231], ["O", 0.6504, 0.0006, 0.739], ["Mg", 0.6953, 0.0965, 0.6701], ["Sc", 0.6605, 0.4412, 0.423], ["Sc", 0.839, 0.7554, 0.3958], ["O", 0.2534, 0.9974, 0.3534], ["O", 0.7694, 0.582, 0.353], ["Sc", 0.5838, 0.3823, 0.7163], ["O", 0.041, 0.6094, 0.645], ["O", 0.6155, 0.0323, 0.8431], ["Sc", 0.3929, 0.1992, 0.3678], ["Sc", 0.5116, 0.0611, 0.4658], ["O", 0.379, 0.517, 0.2803], ["O", 0.6582, 0.0157, 0.4233], ["O", 0.9702, 0.5797, 0.7773], ["O", 0.1836, 0.6122, 0.8428], ["O", 0.8865, 0.1409, 0.5209], ["Sc", 0.3603, 0.3386, 0.6313], ["O", 0.0999, 0.3593, 0.2142], ["Sc", 0.5656, 0.5917, 0.5319], ["O", 0.1807, 0.1225, 0.8206], ["O", 0.7792, 0.5582, 0.6922], ["O", 0.9291, 0.8456, 0.608], ["O", 0.5272, 0.5176, 0.6807], ["O", 0.2658, 0.66, 0.5807], ["O", 0.792, 0.8064, 0.7056], ["O", 0.6421, 0.5194, 0.7876], ["O", 0.343, 0.0951, 0.4538], ["Mg", 0.4445, 0.8552, 0.7353], ["O", 0.3832, 0.2551, 0.7424], ["Sc", 0.9862, 0.3484, 0.4765], ["O", 0.933, 0.214, 0.4149], ["O", 0.2597, 0.1901, 0.5737], ["Sc", 0.5128, 0.7806, 0.44], ["Sc", 0.9298, 0.5372, 0.3433], ["Sc", 0.5373, 0.5942, 0.333], ["Mg", 0.0941, 0.1638, 0.5334], ["O", 0.6112, 0.7561, 0.5985], ["O", 0.4691, 0.7126, 0.7837], ["O", 0.8561, 0.3447, 0.8519], ["O", 0.7174, 0.3145, 0.7549], ["O", 0.4194, 0.612, 0.4866], ["Sc", 0.8436, 0.0161, 0.4538], ["O", 0.5908, 0.2287, 0.4021], ["Mg", 0.9192, 0.9735, 0.6637], ["O", 0.0628, 0.0815, 0.7182], ["O", 0.4033, 0.4828, 0.5782], ["O", 0.1719, 0.3375, 0.486], ["O", 0.0435, 0.8593, 0.7741], ["O", 0.8251, 0.0633, 0.6255], ["O", 0.5255, 0.9711, 0.6299], ["O", 0.6588, 0.7714, 0.3878], ["Sc", 0.286, 0.7832, 0.5165], ["Sc", 0.3453, 0.4276, 0.4332], ["Sc", 0.2283, 0.0391, 0.7374], ["O", 0.1358, 0.6461, 0.3269], ["Sc", 0.7497, 0.1603, 0.7913], ["Sc", 0.1747, 0.5197, 0.6556], ["O", 0.11, 0.3613, 0.3233], ["O", 0.8752, 0.4365, 0.4165], ["Mg", 0.6484, 0.6403, 0.8594], ["Sc", 0.4079, 0.0613, 0.6107], ["O", 0.0496, 0.7759, 0.409], ["Mg", 0.1133, 0.2762, 0.7368], ["O", 0.856, 0.3821, 0.535], ["O", 0.7814, 0.5762, 0.8793], ["O", 0.5601, 0.7591, 0.8822], ["O", 0.7853, 0.3021, 0.6408], ["Sc", 0.716, 0.6711, 0.6449], ["O", 0.0837, 0.3948, 0.588], ["Sc", 0.6848, 0.3579, 0.5822], ["Mg", 0.4381, 0.0361, 0.8427], ["O", 0.2528, 0.4291, 0.7906], ["Mg", 0.6385, 0.8741, 0.8141], ["O", 0.7944, 0.8288, 0.8173], ["Mg", 0.2524, 0.5586, 0.3245], ["O", 0.6558, 0.7692, 0.2834], ["Mg", 0.8909, 0.2458, 0.5895], ["Mg", 0.4423, 0.7659, 0.6197], ["O", 0.5069, 0.2421, 0.8459], ["Sc", 0.8348, 0.7037, 0.7604], ["O", 0.0269, 0.7175, 0.5347], ["O", 0.04, 0.4121, 0.7205], ["Sc", 0.9424, 0.2597, 0.2707], ["Mg", 0.6584, 0.9103, 0.3329], ["O", 0.4945, 0.4181, 0.3771], ["O", 0.5119, 0.9021, 0.5178], ["O", 0.2511, 0.9022, 0.8752], ["Sc", 0.0387, 0.1616, 0.3552], ["O", 0.8451, 0.3558, 0.3078], ["O", 0.2481, 0.3918, 0.6802], ["O", 0.2754, 0.9236, 0.5595], ["Sc", 0.769, 0.2187, 0.3759], ["O", 0.3575, 0.2286, 0.2848], ["O", 0.2479, 0.9772, 0.6649], ["O", 0.1174, 0.5622, 0.4894], ["Sc", 0.0442, 0.4463, 0.8027], ["Sc", 0.0271, 0.5494, 0.5672], ["O", 0.9484, 0.9702, 0.3921], ["O", 0.5028, 0.4137, 0.4805], ["Sc", 0.8909, 0.7903, 0.5307], ["Sc", 0.9831, 0.0155, 0.7965], ["Mg", 0.3906, 0.2252, 0.5146], ["O", 0.4499, 0.8634, 0.3259], ["Sc", 0.6983, 0.3986, 0.8311], ["Sc", 0.6871, 0.9418, 0.563], ["O", 0.7251, 0.835, 0.501], ["O", 0.9479, 0.1885, 0.7931], ["O", 0.5449, 0.1888, 0.5371], ["Sc", 0.14, 0.9949, 0.4266], ["H", 0.6447, 0.7619, 0.245], ["H", 0.3016, 0.1303, 0.2751], ["H", 0.4368, 0.8615, 0.2875], ["H", 0.1287, 0.4424, 0.1926], ["H", 0.5811, 0.8204, 0.9126], ["H", 0.2134, 0.9207, 0.907], ["H", 0.8558, 0.3065, 0.887], ["H", 0.8404, 0.5964, 0.9103]]}, "structure_after_r2scan": {"lattice_angstrom": [[10.97, 0.0, 0.0], [-5.485, 9.5, 0.0], [0.0, 0.0, 24.842]], "sites_fractional": [["W", 0.1062, 0.6363, 0.0493], ["S", 0.77, 0.3007, 0.9866], ["S", 0.7713, 0.3009, 0.113], ["W", 0.2713, 0.9675, 0.0496], ["S", 0.9393, 0.6354, 0.9877], ["S", 0.9385, 0.6347, 0.1129], ["W", 0.1043, 0.1342, 0.0499], ["S", 0.7711, 0.8004, 0.9866], ["S", 0.7703, 0.8006, 0.113], ["W", 0.2711, 0.467, 0.0498], ["S", 0.9377, 0.1338, 0.9862], ["S", 0.9371, 0.1341, 0.1128], ["W", 0.4374, 0.8004, 0.0501], ["S", 0.1048, 0.4678, 0.9861], ["S", 0.1039, 0.4698, 0.111], ["W", 0.4378, 0.3006, 0.0496], ["S", 0.1043, 0.9677, 0.9867], ["S", 0.1048, 0.9679, 0.1131], ["W", 0.6038, 0.6334, 0.0496], ["S", 0.271, 0.3004, 0.9864], ["S", 0.2717, 0.3006, 0.113], ["W", 0.7709, 0.9673, 0.0497], ["S", 0.4362, 0.6332, 0.987], ["S", 0.4374, 0.6334, 0.1133], ["W", 0.604, 0.1341, 0.0499], ["S", 0.2728, 0.802, 0.9862], ["S", 0.2713, 0.8014, 0.1132], ["W", 0.7708, 0.4677, 0.0499], ["S", 0.4375, 0.1336, 0.9863], ["S", 0.4375, 0.1341, 0.113], ["W", 0.9378, 0.8016, 0.0501], ["S", 0.6039, 0.4667, 0.9865], ["S", 0.6041, 0.4673, 0.1131], ["W", 0.9372, 0.3004, 0.0494], ["S", 0.6039, 0.9675, 0.9871], ["S", 0.6046, 0.9676, 0.1131], ["O", 0.7321, 0.5726, 0.5735], ["O", 0.3672, 0.6918, 0.6854], ["Sc", 0.2465, 0.3107, 0.2625], ["Sc", 0.4161, 0.5651, 0.7288], ["O", 0.531, 0.2906, 0.6414], ["Sc", 0.2667, 0.821, 0.3705], ["Mg", 0.989, 0.6136, 0.4616], ["O", 0.0334, 0.9818, 0.4944], ["O", 0.4607, 0.5012, 0.8703], ["Mg", 0.1151, 0.833, 0.6189], ["Sc", 0.1652, 0.7893, 0.8122], ["O", 0.3412, 0.9368, 0.7734], ["O", 0.8214, 0.0972, 0.3232], ["O", 0.063, 0.1345, 0.277], ["O", 0.3973, 0.589, 0.3834], ["Mg", 0.2697, 0.5022, 0.5375], ["O", 0.3746, 0.8462, 0.4408], ["Sc", 0.9067, 0.4787, 0.7023], ["O", 0.8113, 0.6323, 0.4617], ["O", 0.2369, 0.2102, 0.3974], ["Sc", 0.3759, 0.6161, 0.8466], ["Sc", 0.376, 0.3211, 0.8246], ["O", 0.6728, 0.0181, 0.7433], ["Mg", 0.7033, 0.1074, 0.6731], ["Sc", 0.6764, 0.4386, 0.424], ["Sc", 0.8548, 0.7509, 0.3953], ["O", 0.2716, 0.9951, 0.3554], ["O", 0.7865, 0.5782, 0.3522], ["Sc", 0.5955, 0.3938, 0.7183], ["O", 0.0507, 0.6169, 0.6444], ["O", 0.6273, 0.0408, 0.8474], ["Sc", 0.4094, 0.1959, 0.3702], ["Sc", 0.5274, 0.0594, 0.4722], ["O", 0.3893, 0.5087, 0.2799], ["O", 0.6731, 0.013, 0.4303], ["O", 0.9811, 0.5961, 0.7791], ["O", 0.1985, 0.6314, 0.8446], ["O", 0.9039, 0.1388, 0.5231], ["Sc", 0.3732, 0.3483, 0.6335], ["O", 0.1095, 0.3445, 0.2119], ["Sc", 0.5785, 0.5985, 0.5331], ["O", 0.1955, 0.1376, 0.8261], ["O", 0.7921, 0.5697, 0.6937], ["O", 0.9384, 0.8524, 0.6084], ["O", 0.5384, 0.5265, 0.6808], ["O", 0.275, 0.6612, 0.5803], ["O", 0.8034, 0.8156, 0.707], ["O", 0.652, 0.533, 0.7879], ["O", 0.3571, 0.0931, 0.4574], ["Mg", 0.457, 0.8797, 0.7272], ["O", 0.3932, 0.2688, 0.7443], ["Sc", 0.0012, 0.3442, 0.4792], ["O", 0.9485, 0.2112, 0.4165], ["O", 0.2774, 0.1905, 0.577], ["Sc", 0.5189, 0.7727, 0.4332], ["Sc", 0.9444, 0.531, 0.3431], ["Sc", 0.55, 0.5863, 0.3316], ["Mg", 0.1109, 0.1621, 0.5357], ["O", 0.6177, 0.7595, 0.5996], ["O", 0.4784, 0.7286, 0.781], ["O", 0.868, 0.364, 0.8544], ["O", 0.7318, 0.328, 0.7571], ["O", 0.4354, 0.6154, 0.4851], ["Sc", 0.86, 0.0134, 0.455], ["O", 0.6052, 0.2253, 0.4048], ["Mg", 0.93, 0.9834, 0.6664], ["O", 0.0696, 0.0955, 0.7228], ["O", 0.4143, 0.4824, 0.5768], ["O", 0.1888, 0.3361, 0.4876], ["O", 0.0564, 0.8764, 0.7789], ["O", 0.825, 0.0643, 0.6274], ["O", 0.5096, 0.9786, 0.6504], ["O", 0.6739, 0.7664, 0.3851], ["Sc", 0.2877, 0.7859, 0.519], ["Sc", 0.3617, 0.4252, 0.4348], ["Sc", 0.2376, 0.0542, 0.7409], ["O", 0.153, 0.643, 0.3286], ["Sc", 0.7643, 0.176, 0.7963], ["Sc", 0.1887, 0.5306, 0.6552], ["O", 0.1226, 0.3543, 0.3228], ["O", 0.8885, 0.4319, 0.4162], ["Mg", 0.6617, 0.6637, 0.8615], ["Sc", 0.4065, 0.0717, 0.6164], ["O", 0.0688, 0.7748, 0.4099], ["Mg", 0.126, 0.2929, 0.7396], ["O", 0.8645, 0.3799, 0.5355], ["O", 0.7877, 0.5924, 0.8807], ["O", 0.5676, 0.7777, 0.8834], ["O", 0.7994, 0.3115, 0.6425], ["Sc", 0.7272, 0.6802, 0.6462], ["O", 0.0935, 0.3971, 0.5877], ["Sc", 0.6951, 0.3632, 0.5843], ["Mg", 0.4522, 0.0517, 0.8426], ["O", 0.2702, 0.4455, 0.7917], ["Mg", 0.6502, 0.8871, 0.8075], ["O", 0.8059, 0.8443, 0.8184], ["Mg", 0.263, 0.5493, 0.3252], ["O", 0.6655, 0.7596, 0.2794], ["Mg", 0.8998, 0.2474, 0.5908], ["Mg", 0.453, 0.7911, 0.6165], ["O", 0.5201, 0.258, 0.8465], ["Sc", 0.849, 0.7165, 0.7625], ["O", 0.0465, 0.72, 0.5327], ["O", 0.0561, 0.4302, 0.723], ["Sc", 0.9543, 0.2514, 0.2717], ["Mg", 0.6805, 0.9035, 0.3291], ["O", 0.5108, 0.4157, 0.3776], ["O", 0.525, 0.9121, 0.5312], ["O", 0.2565, 0.931, 0.8758], ["Sc", 0.0529, 0.1572, 0.3569], ["O", 0.8598, 0.3484, 0.3086], ["O", 0.2586, 0.4015, 0.6809], ["O", 0.2834, 0.9217, 0.5668], ["Sc", 0.7818, 0.2136, 0.3785], ["O", 0.3682, 0.2207, 0.2868], ["O", 0.2423, 0.9892, 0.6682], ["O", 0.1289, 0.5582, 0.4898], ["Sc", 0.0562, 0.4642, 0.8049], ["Sc", 0.0347, 0.5481, 0.5676], ["O", 0.9634, 0.9661, 0.3933], ["O", 0.5197, 0.4159, 0.4812], ["Sc", 0.905, 0.7862, 0.5317], ["Sc", 0.9954, 0.0328, 0.801], ["Mg", 0.4064, 0.2296, 0.5164], ["O", 0.4735, 0.8617, 0.3338], ["Sc", 0.7104, 0.416, 0.832], ["Sc", 0.7101, 0.941, 0.5614], ["O", 0.7421, 0.8299, 0.5014], ["O", 0.9648, 0.2095, 0.7984], ["O", 0.556, 0.1921, 0.5414], ["Sc", 0.1559, 0.9937, 0.4289], ["H", 0.6499, 0.7486, 0.2413], ["H", 0.3112, 0.1205, 0.2801], ["H", 0.4487, 0.8396, 0.2963], ["H", 0.1424, 0.4358, 0.1962], ["H", 0.5906, 0.8727, 0.893], ["H", 0.2199, 0.9959, 0.8748], ["H", 0.8693, 0.3275, 0.8896], ["H", 0.8649, 0.6239, 0.9053]]}, "definitions": "The barrier for holes is the channel's valence edge less the insulator's, and that for electrons is the insulator's conduction edge less the channel's. By our own rule, the glass's valence edge passes over one filled level for every 20 anions, which in oxides usually puts it 0.2 to 0.7 eV under the highest, and with nitrogen can put it further. Its conduction edge passes over up to as many empty levels that are spread over fewer than ten atoms.", "run_times": ["r²SCAN and HSE06 on the channel in our DFT code, 2 runs (3 to 12 atoms): 22 to 28 s each on 16 vCPUs (AMD EPYC, Intel Xeon).", "melt, quench and vibrations of the glass with PET-MAD, 6 runs (113 atoms): 2,331 to 2,720 s each on 4 vCPUs (AMD EPYC).", "r²SCAN relaxation of the glass in our DFT code, 6 runs (113 atoms): 90 to 636 s each on 16 vCPUs (AMD EPYC).", "levels of the glass in our DFT code, once with HSE06 and twice with dielectric-dependent PBE0, 6 runs (113 atoms): 336 to 521 s each on 16 vCPUs (AMD EPYC).", "melt and quench of the film with PET-MAD, 16 runs (139 atoms): 885 to 2,662 s each on 4 vCPUs (AMD EPYC, Intel Xeon).", "relaxation of the sheet on the film with PET-MAD and D3, 16 runs (175 atoms): 467 to 805 s each on 4 vCPUs (AMD EPYC).", "r²SCAN+rVV10 relaxation of the stack in our DFT code, 16 runs (175 atoms): 71 to 154 s each on 16 vCPUs (AMD EPYC, Intel Xeon)."]}